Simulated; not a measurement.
{"formula": "CsPbI2Br", "space_group": "Pnma", "property": "relaxed structure and ground state", "method": {"name": "r²SCAN-L", "program": "VASP 6.6.1", "in_general": "The crystal is relaxed with density functional theory in VASP, a plane-wave PAW code, using r²SCAN-L, a meta-GGA functional that takes the density's Laplacian in place of the orbitals' kinetic energy, with spin. DFT starts from a learned potential's guess (PET-MAD or PET-OMat) where that lies near the starting structure, and from the starting structure too where the guess goes far. A few collinear magnetic orders are tried wherever a moment survives, and the relaxation keeps the starting symmetry unless such an order lowers it. All this is at 0 K, for perfectly ordered crystals, without zero-point energy, spin–orbit coupling, a Hubbard U or long-range dispersion forces. VASP gives the energies, forces and stresses, and our own optimiser moves the atoms and the cell, with the stress corrected for the finite cutoff. With moments it converges badly in VASP at these settings. In our tests on 16 small magnets a tenth of its runs failed, and only four crystals had a result after four or more hours on 16 CPUs. Four elements that it doesn't take here converged in it to energies that seem too low by over 0.1 eV per atom, and a compound could do the same.", "caveats": ["Spin–orbit coupling, which is left out, may narrow this gap. In our tests on 186 insulators with lead, pooled over methods from PBE and r²SCAN to hybrids and G₀W₀, it took 0.3 eV off the gap in the median, and up to 1.4.", "In our tests this functional took one or more elements, which it isn't run on, to energies that seem too low by over 0.1 eV per atom. A compound could do the same.", "The real perovskite has I and Br mixed. This is an ordered model of it."]}, "values": {"volume_Å3_per_atom": 45.73, "density_g_per_cm3": 4.89, "formation_energy_eV_per_atom": -1.257, "band_gap_eV": 2.19, "least_direct_gap_eV": 2.19, "magnetic_order": "none"}, "structure": {"cell": {"a": 9.06, "b": 11.691, "c": 8.635}, "sites": [["Cs", "4c", 0.08, 0.25, 0.5045], ["Pb", "4a", 0, 0, 0], ["I", "8d", 0.2029, 0.5482, 0.6984], ["Br", "4c", 0.4779, 0.25, 0.5874]], "relaxed_in": "r²SCAN-L", "starting_structure": "a guess, made by putting Br on a third of the I sites of the black orthorhombic CsPbI3 from the Crystallography Open Database", "before_relaxation": {"space_group": "Pnma", "cell": {"a": 8.708, "b": 12.264, "c": 8.427}, "sites": [["Cs", "4c", 0.0616, 0.25, 0.4799], ["Pb", "4a", 0, 0, 0], ["I", "8d", 0.1987, 0.5327, 0.6955], ["Br", "4c", 0.497, 0.25, 0.5646]]}}, "notes_on_the_results": {"notes": ["Relaxed CsPbI₂Br: space group Pnma, 20 atoms in the primitive cell, 45.73 Å³ per atom, 4.89 g/cm³", "Neighbours: Cs has 2 Br at 3.64 and 3.68 Å and 6 I (2 at 3.90, 2 at 4.02 and 2 at 4.05 Å). Pb has 2 Br at 3.03 Å and 4 I at 3.24 Å [PbBr₂I₄ octahedron]. I has 2 Pb at 3.24 Å (150° apart) and 3 Cs (1 at 3.90, 1 at 4.02 and 1 at 4.05 Å). Br has 2 Pb at 3.03 Å (150° apart) and 2 Cs at 3.64 and 3.68 Å.", "DFT ends in this structure both from the starting structure and from a learned potential's guess.", "Formation energy: −1.257 eV per atom, from bcc Cs (space group Im-3m), fcc Pb (space group Fm-3m), solid I₂ (space group Cmce) and solid Br₂ (space group Cmce).", "Magnetism: no moments survive from a start with parallel spins.", "Band gap (r²SCAN-L): 2.19 eV, direct, at Γ. Spin–orbit coupling, which is left out, may narrow this gap. In our tests on 186 insulators with lead, pooled over methods from PBE and r²SCAN to hybrids and G₀W₀, it took 0.3 eV off the gap in the median, and up to 1.4."]}, "run_times": {"this_calculation": ["The learned potential PET-MAD, first guess at the structure, which DFT may not use (20 atoms): 11 s on 4 vCPUs (AMD EPYC).", "VASP, r²SCAN-L single point, 2 runs (20 atoms, 8 k-points, spin-polarised, light settings): 9.8 to 25 min each on 16 vCPUs (AMD EPYC).", "The learned potential PET-OMat, finite-difference Hessian to precondition DFT's relaxation, 3 runs (20 atoms): 9 to 14 s each on 4 vCPUs (AMD EPYC), summing to 32 s.", "VASP, r²SCAN-L relaxation, 3 runs (20 atoms): from 20 min (24 k-points, 3 steps) to 26 min (4 k-points, 8 steps) on 16 vCPUs (AMD EPYC), summing to 68 min.", "VASP, r²SCAN-L single point with band energies (20 atoms, 18 k-points, bands at 51 k-points): 23 min on 16 vCPUs (AMD EPYC).", "Together these used 33 vCPU-hours."]}}